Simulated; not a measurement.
{"formula": "Li2MnRhO6", "space_group": "C2", "property": "band gap", "method": {"name": "HSE06, without phonons or spin–orbit coupling", "program": "dft", "known_error": "In our tests on 44 magnetic insulators of 3d metals, HSE06 missed the measured gap, mostly an edge of absorption, by 0.7 eV on average, and was usually too wide."}, "notes": ["Whether the gap is direct is judged in the zone of the magnetic cell, which is twice as large as the crystal's primitive cell and folds its bands.", "The remaining notes are on the crystal's structure and ground state.", "r²SCAN can choose the wrong magnetic order, or give one to a crystal that really has none."], "caution": "Some of these results are doubtful; see the notes after them.", "structure": {"cell": {"a": 4.891, "b": 8.857, "c": 4.908, "beta": 105.75}, "sites": [["Li", "2a", 0, 0, 0], ["Li", "2a", 0, 0.3008, 0], ["Mn", "2b", 0, 0.4865, 0.5], ["Rh", "2b", 0, 0.8125, 0.5], ["O", "4c", 0.2015, 0.648, 0.7187], ["O", "4c", 0.2411, 0.3469, 0.7297], ["O", "4c", 0.2485, 0.459, 0.2737]], "relaxed_in": "r²SCAN", "starting_structure": "a calculated one from the Open Quantum Materials Database"}, "values": {"band_gap_eV": 1.35, "gap_type": "indirect", "least_direct_gap_eV": 1.59}, "ground_state": {"method": "r²SCAN", "program": "dft", "energy_above_hull_meV_per_atom": 162, "band_gap_eV": 0.39, "magnetic_order": "antiferromagnetic"}, "notes_on_the_results": {"notes": ["HSE06 can hold up moments and open a false gap in a compound of a 4d or 5d metal that is really a metal, as many ruthenates and molybdates are.", "The remaining notes are on the crystal's structure and ground state.", "The ground state leaves out spin–orbit coupling, which is strong on Rh, and can change or remove the moments, and with them the order and any gap."]}, "run_times": {"this_property": ["HSE06 single point with band energies (20 atoms, 45 k-points, bands at 8 k-points, spin-polarised): 77 s on 16 vCPUs (Intel Xeon)."]}}